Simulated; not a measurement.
{"formula": "K2Ba3Br8", "space_group": "Cmmm", "property": "refractive index and optical absorption", "method": {"name": "r²SCAN+rVV10 by independent particles, moved to HSE06's gap, without excitons, local fields, phonons or spin–orbit coupling", "program": "dft", "known_error": "In our tests on 54 crystals with direct gaps over 1.2 eV, it missed the refractive index measured below the gap by 3% on average, while Abbe numbers were about a quarter too high, and absorption near the edge was often only half the measured."}, "notes": ["The onsets rest on HSE06's gap, which is too narrow in such halides, and leave out excitons, which lower a real edge and so take back part of that error. In our tests on five, that gap lay from 1.5 eV under the measured edge of absorption to 0.3 above it.", "The remaining notes are on the crystal's structure and ground state.", "The gap of a halide in r²SCAN+rVV10 is typically 25 to 35% too narrow, by our tests."], "structure": {"cell": {"a": 11.346, "b": 15.695, "c": 5.451}, "sites": [["K", "4i", 0, 0.2642, 0], ["Ba", "2a", 0, 0, 0], ["Ba", "4h", 0.2813, 0, 0.5], ["Br", "4j", 0, 0.1156, 0.5], ["Br", "4j", 0, 0.3744, 0.5], ["Br", "8p", 0.2373, 0.1195, 0]], "relaxed_in": "r²SCAN+rVV10", "starting_structure": "a calculated one from the Alexandria database"}, "values": {"refractive_index_at_long_wavelengths": 1.74, "electronic_permittivity": 3.03, "refractive_index_at_589_nm": 1.77, "refractive_index_at_589_nm_by_polarisation": {"along a": 1.78, "along b": 1.76, "along c": 1.78}, "birefringence_at_long_wavelengths": 0.013, "birefringence_at_589_nm": 0.015, "abbe_number": 34, "onset_of_direct_absorption_at_1_per_μm_eV": 5.39, "onset_above_band_gap_eV": 0.25, "onset_of_direct_absorption_at_10_per_μm_eV": 5.47, "direct_absorption_at_589_nm_per_μm": 0, "efficiency_of_an_ideal_solar_cell_0.5_μm_thick_by_direct_absorption_percent": 0.0}, "ground_state": {"method": "r²SCAN+rVV10", "program": "dft", "energy_above_hull_meV_per_atom": 93, "magnetic_order": "none"}, "notes_on_the_results": {"notes": ["Every transition is moved up by 0.71 eV, which makes the least direct gap 5.16 eV, as in HSE06. That is also its band gap, to within 0.02 eV.", "The transition across r²SCAN+rVV10's least direct gap, at Γ, is forbidden or nearly so: its Kane energy 2|p|²/m is under 0.01 eV. The first transition at that point whose mean Kane energy is 1 eV or more lies 0.31 eV higher.", "Some polarisation reaches 1 per μm at 5.37 eV, and at 5.49 eV all of them do, a spread of 0.12 eV. By axis, it is first reached at 5.42 eV along a, 5.49 eV along b and 5.37 eV along c.", "Up to 12 eV, the mean ε₂, smoothed by 0.1 eV, has peaks of 0.82 at 5.6 eV and 5.0 at 8.2 eV."]}, "run_times": {"this_property": ["HSE06 single point with band energies (13 atoms, 12 k-points, bands at 4 k-points): 23 s on 16 vCPUs (Intel Xeon).", "r²SCAN+rVV10 single point with independent-particle optics (13 atoms, 45 k-points, 149 bands, k·p interpolation between the k-points): 1.8 min on 4 vCPUs (Intel Xeon).", "r²SCAN+rVV10 single point with independent-particle optics (13 atoms, 45 k-points, 1 k-point for the optics, 53 empty bands): 50 s on 4 vCPUs (Intel Xeon).", "Together these used 17 vCPU-minutes."]}}